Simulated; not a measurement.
{"formula": "K2Mo2O5(SeO3)2", "space_group": "Pnma", "property": "Bader charges", "method": {"name": "r²SCAN, with Bader's analysis of the density", "program": "our DFT code", "known_error": "In our tests on over 100 crystals, our DFT code's and VASP's mean charges of an element differed by 0.01 e in the median, and by about 0.3 e at most, in perchlorates, where our DFT code's match a calculation with all the electrons."}, "notes": ["Sites are numbered by element in the order of the structure's list, and are given only where an element's atoms differ by 0.05 e or more.", "A Bader charge is not an oxidation state: in a salt it's usually smaller, and in an alloy it also counts how the atoms share the space.", "Our own script averages the atoms' charges, and gives any maximum of the density on a bond between two like atoms of a non-metal or metalloid to those atoms.", "The remaining notes are on the crystal's structure and ground state.", "In a wide-gap oxide of Ti, V, Nb, Ta, Mo or W, the gap in r²SCAN is typically 0 to 15% below the measured edge of absorption, by our tests."], "values": {"mean_charges_e": {"K": 0.89, "Mo": 2.82, "Se": 2.1, "O": -1.06}, "charges_of_unlike_sites_e": {"O1": -1.1, "O2": -1.15, "O3": -0.92, "O4": -0.89, "O5": -1.13, "O6": -1.17}, "mean_basin_volumes_Å3": {"K": 18.9, "Mo": 9.1, "Se": 16.3, "O": 15.1}}, "structure": {"cell": {"a": 10.296, "b": 14.74, "c": 6.737}, "sites": [["K", "4a", 0, 0, 0], ["K", "4c", 0.028, 0.25, 0.0283], ["Mo", "8d", 0.1658, 0.1264, 0.4804], ["Se", "8d", 0.1607, 0.6145, 0.5094], ["O", "4c", 0.1228, 0.25, 0.4276], ["O", "8d", 0.0333, 0.6048, 0.6654], ["O", "8d", 0.0888, 0.1157, 0.7062], ["O", "8d", 0.1756, 0.6433, 0.0455], ["O", "8d", 0.1833, 0.5053, 0.4195], ["O", "8d", 0.2084, 0.127, 0.1595]], "relaxed_in": "r²SCAN", "starting_structure": "a calculated one from the Materials Project"}, "ground_state": {"method": "r²SCAN", "program": "our DFT code", "energy_above_hull_meV_per_atom": 0, "magnetic_order": "none"}, "run_times": {"this_property": ["Our DFT code, r²SCAN single point with Bader charges (68 atoms, 54 k-points): 99 s on 16 vCPUs (Intel Xeon)."]}}